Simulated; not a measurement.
{"formula": "Ni2O3", "space_group": "Ia-3", "property": "a calculation that gave no result", "of": {"calculation": "magnetocrystalline anisotropy", "settings": {"functional": "r2SCAN", "self-consistent": false}}, "method": {"name": "magnetocrystalline anisotropy, for the crystal as relaxed in r²SCAN+U (U = 2.4 eV on Ni)", "program": "dft"}, "notes": ["The remaining notes are on the crystal's structure and ground state.", "r²SCAN+U can choose the wrong magnetic order, or give one to a crystal that really has none."], "caution": "The crystal's structure or ground state is in some doubt; see the notes after the results.", "structure": {"cell": {"a": 9.108}, "sites": [["Ni", "8a", 0, 0, 0], ["Ni", "24d", 0.2865, 0, 0.25], ["O", "48e", 0.0886, 0.1341, 0.6414]], "relaxed_in": "r²SCAN+U (U = 2.4 eV on Ni)", "starting_structure": "a guess, made by putting other elements into another crystal's structure, and relaxing or resizing it with learned potentials"}, "ground_state": {"method": "r²SCAN+U", "program": "dft", "energy_above_hull_meV_per_atom": 81, "magnetic_order": "ferromagnetic"}, "notes_on_the_results": {"notes": ["No orbital moments are given, since the spins' response to spin–orbit coupling could not be solved. By its cubic symmetry the crystal has no anisotropy of second order.", "The remaining notes are on the crystal's structure and ground state.", "Another structure of this formula, one built by analogy with a form of Fe₂O₃, in space group R-3c, lies 25 meV per atom below the crystal.", "The Ni ions lie on a symmetry axis and, by a rough count from the net moment, may have their d level partly filled, and no run started from a Jahn–Teller distortion that alternates from ion to ion. So r²SCAN+U could have missed a gap that needs such a distortion, or an order of the orbitals or charges.", "The crystal comes out as a metal with its U, which suits insulators: a U favours moments, and an order of charges or orbitals that would open a gap can be missed."]}, "run_times": {"this_calculation": ["r²SCAN single point with force-theorem magnetic anisotropy, stopped by an error (40 atoms, 5×5×5 k-mesh, spin-polarised): 73 s on 16 vCPUs (AMD EPYC)."]}}